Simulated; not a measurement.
{"formula": "Na4Tb3BiS8", "space_group": "R-3m", "property": "relaxed structure and formation energy", "method": {"name": "r²SCAN", "program": "Our DFT code, and our DFT code for spin–orbit coupling", "known_error": "On compounds of trivalent lanthanides with 4f in the core in our tests, it missed measured volumes by 1.5% and five formation enthalpies by 0.1 eV per atom on average. Its competing phases and elements may have used any of our builds. Put on one zero, their energies agreed within 0.13 meV per atom in nine of ten, but about one magnetic run in fifty ended in another state."}, "notes": ["A learned potential took the relaxation's first steps, and DFT finished it. No distortion of lower symmetry was looked for, except any that an order of spins or orbitals brings, so the crystal may be unstable against one.", "The values with spin–orbit coupling rest on a further run, with no atom moved. All the others leave it out. In our tests on four compounds of Pb, formation energies lay 0.12 eV per atom below measured enthalpies on average without the coupling, and 0.03 below with it.", "The hull is built from a list of measured and predicted phases of these elements, in the same method. Most of those were relaxed by a learned potential and then loosely by DFT, which in a few left the potential's cell as it was.", "A label such as Na1 counts that element's sites, in the structure's order.", "Our list of phases has no other structure of this formula, so none was compared.", "Tb is calculated as trivalent, with its 4f electrons held in the core, so their moment and levels are left out. Its PAW file is pslibrary's, regenerated with an added f projector that was set by agreement with VASP.", "Without spin–orbit coupling, the gap in r²SCAN of a compound of Pb, Bi or Po can be far wider than the real one, as it is in PbTe and Bi₂Te₃.", "With spin–orbit coupling a gap in r²SCAN is usually too narrow, so it needn't be nearer the real one than the gap without."], "caution": "Some of these results are doubtful; see the notes after them.", "values": {"formation_energy_eV_per_atom": -1.823, "energy_above_hull_meV_per_atom": 0, "band_gap_eV": 2.68, "density_g_per_cm3": 4.64, "volume_Å3_per_atom": 23.11, "magnetic_order_without_4f_moments": "none", "formation_energy_with_spin_orbit_eV_per_atom": -1.8, "band_gap_with_spin_orbit_eV": 2.49, "dimensions_of_bonding": 3, "is_polar": false, "nearest_neighbours_Å": {"Tb–S": 2.76, "Bi–S": 2.81, "Na–S": 2.89}, "neighbours": {"Na1": "6 S at 2.89 Å [NaS₆ octahedron, angles 86 to 94°]", "Na2": "6 S at 2.94 Å [NaS₆ octahedron, angles 86 to 94°]", "Tb": "6 S (4 at 2.76 and 2 at 2.77 Å) [TbS₆ octahedron]", "Bi": "6 S at 2.81 Å [BiS₆ octahedron]", "S1": "3 Tb at 2.77 Å and 3 Na at 2.94 Å", "S2": "2 Tb at 2.76 Å, 1 Bi at 2.81 Å and 3 Na (1 at 2.89 and 2 at 2.94 Å)"}, "lowest_mixture_of_other_formulas": [{"formula": "NaTbS2", "space_group": "R-3m", "share_of_atoms": 0.75, "formation_energy_eV_per_atom": -2.138, "structure_is_from": "the Materials Project"}, {"formula": "NaBiS2", "space_group": "R-3m", "share_of_atoms": 0.25, "formation_energy_eV_per_atom": -0.878, "structure_is_from": "the Materials Project"}], "energy_above_that_mixture_meV_per_atom": 0}, "structure": {"cell": {"a": 8.02, "c": 19.912}, "sites": [["Na", "3a", 0, 0, 0], ["Na", "9e", 0.5, 0, 0], ["Tb", "9d", 0.5, 0, 0.5], ["Bi", "3b", 0, 0, 0.5], ["S", "6c", 0, 0, 0.2427], ["S", "18h", 0.164, 0.836, 0.0894]], "relaxed_in": "r²SCAN", "before_relaxation": {"source": "a calculated one from the Alexandria database", "space_group": "R-3m", "cell": {"a": 8.054, "c": 20.099}, "sites": [["Na", "3a", 0, 0, 0], ["Na", "9e", 0.5, 0, 0], ["Tb", "9d", 0.5, 0, 0.5], ["Bi", "3b", 0, 0, 0.5], ["S", "6c", 0, 0, 0.242], ["S", "18h", 0.1638, 0.8362, 0.0899]]}}, "notes_on_the_results": {"notes": ["Through its 6 S, Na1 shares edges with 6 Na and 6 Tb, and corners with 6 Bi. Through its 6 S, Na2 shares edges with 6 Na, 4 Tb and 2 Bi, and corners with 6 Tb. Through its 6 S, Tb shares edges with 6 Na, 4 Tb and 2 Bi, and corners with 6 Na. Through its 6 S, Bi shares edges with 6 Na and 6 Tb, and corners with 6 Na.", "The formation energy is relative to bcc Na, hcp Tb (with weak ferromagnetic 5d moments in r²SCAN; another order or stacking of that metal may lie slightly lower), rhombohedral Bi and orthorhombic S₈.", "Formation energies here have false steps from one lanthanide to the next. The energy above the hull mostly cancels these steps. These calculations overstate the lanthanides' contraction. In our r²SCAN tests against measured cells, insulators' volumes were typically 2% too large with Pr or Nd and 1 to 2% too small with Dy to Tm, against 0.5% too large with Y, La or Lu.", "No moments survive from a start with parallel spins.", "Whether the band gap is direct is left open, since the calculated cell is nearly 4 copies of a smaller one, whose bands it folds together.", "The earlier builds can't add it with PAW files that hold 4f electrons in the core. The two runs' gaps are 2.48 eV with the coupling and 2.67 eV without it, and the gap that is given adds that change to the ground state's own."]}, "run_times": {"relaxation_and_ground_state": ["The learned potential PET-OMat, first guess at the structure, which DFT may not use (16 atoms): 9 s on 4 vCPUs (AMD EPYC).", "Our DFT code, r²SCAN single point, 2 runs (16 atoms): 16 s (3×3×3 k-mesh, spin-polarised) and 20 s (5×5×5 k-mesh) on 4 vCPUs (Intel Xeon).", "Our DFT code, r²SCAN relaxation (16 atoms, 3×3×3 k-mesh, 5 steps): 13 s on 4 vCPUs (Intel Xeon).", "Our DFT code, r²SCAN single point with band energies, 2 runs (16 atoms, 3×3×3 k-mesh): 15 s (bands at 35 k-points) and 23 s (bands at 17 k-points) on 4 vCPUs (Intel Xeon).", "Our DFT code, r²SCAN single point with band energies (16 atoms, 16 k-points, bands at 9 k-points): 13 s on 4 vCPUs (Intel Xeon).", "Our DFT code, r²SCAN+SOC single point with band energies (16 atoms, 16 k-points, bands at 9 k-points, with a search for the band edges over many further k-points): 1.9 min on 4 vCPUs (Intel Xeon).", "Together these used 15 vCPU-minutes."]}}